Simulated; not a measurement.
{"formula": "FeSb2S4", "space_group": "Pnma", "property": "relaxed structure and ground state", "method": {"name": "r²SCAN", "program": "VASP 6.6.1", "in_general": "The crystal is relaxed with density functional theory in VASP, a plane-wave PAW code, using r²SCAN, a meta-GGA functional, with spin. DFT starts from a learned potential's guess (PET-MAD or PET-OMat) where that lies near the starting structure, and from the starting structure too where the guess goes far. A few collinear magnetic orders are tried wherever a moment survives, and the relaxation keeps the starting symmetry unless such an order lowers it. All this is at 0 K, for perfectly ordered crystals, without zero-point energy, spin–orbit coupling, a Hubbard U or long-range dispersion forces. VASP gives the energies, forces and stresses, and our own optimiser moves the atoms and the cell, with the stress corrected for the finite cutoff."}, "values": {"volume_Å3_per_atom": 22.36, "density_g_per_cm3": 4.54, "formation_energy_eV_per_atom": -0.345, "cohesive_energy_eV_per_atom": 3.41, "band_gap_eV": 0.64, "least_direct_gap_eV": 0.68, "magnetic_order": "antiferromagnetic", "net_spin_moment_μB_per_formula_unit": 0.0, "largest_atomic_spin_moment_μB": 3.38}, "structure": {"cell": {"a": 11.583, "b": 3.754, "c": 14.398}, "sites": [["Fe", "4c", 0.1821, 0.25, 0.1658], ["Sb", "4c", 0.0384, 0.25, 0.6182], ["Sb", "4c", 0.3576, 0.25, 0.4393], ["S", "4c", 0.074, 0.25, 0.3078], ["S", "4c", 0.2008, 0.25, 0.7257], ["S", "4c", 0.2712, 0.25, 0.0084], ["S", "4c", 0.4507, 0.25, 0.5952]], "relaxed_in": "r²SCAN", "starting_structure": "a measured one from the Crystallography Open Database", "before_relaxation": {"space_group": "Pnma", "cell": {"a": 11.401, "b": 3.758, "c": 14.148}, "sites": [["Fe", "4c", 0.1834, 0.25, 0.1652], ["Sb", "4c", 0.0388, 0.25, 0.6145], ["Sb", "4c", 0.3554, 0.25, 0.4371], ["S", "4c", 0.078, 0.25, 0.3158], ["S", "4c", 0.1955, 0.25, 0.7298], ["S", "4c", 0.2764, 0.25, 0.0055], ["S", "4c", 0.4506, 0.25, 0.5954]]}}, "measured": ["Measured at an unlisted temperature: a = 11.401 Å, b = 3.758 Å and c = 14.148 Å (Lemoine et al., Acta Crystallographica C, 1991; COD 9011372). The relaxed volume is 3.3% larger. In the measured cell, the relaxed fractional coordinates put every atom within 0.13 Å of its measured place."], "notes_on_the_results": {"notes": ["Relaxed FeSb₂S₄: space group Pnma, 28 atoms in the primitive cell, 22.36 Å³ per atom, 4.54 g/cm³", "Neighbours: Fe has 6 S at 2.40 to 2.63 Å [FeS₆ octahedron, angles 84 to 99°]. Sb1 has 5 S (1 at 2.44, 2 at 2.52 and 2 at 3.30 Å) [SbS₃ trigonal pyramid; 1 more S at 3.59 Å]. Sb2 has 5 S (1 at 2.49, 2 at 2.60 and 2 at 2.95 Å). S1 has 1 Fe at 2.40 Å and 2 Sb at 2.52 Å. S2 has 1 Sb at 2.44 Å and 2 Fe at 2.47 Å. S3 has 1 Fe at 2.49 Å and 4 Sb (2 at 2.60 and 2 at 3.30 Å). S4 has 3 Sb (1 at 2.49 and 2 at 2.95 Å) and 2 Fe at 2.63 Å. The shortest Fe–Fe distance is 3.75 Å, Sb–Sb 3.75 Å and Fe–Sb 3.79 Å.", "The strongest bonds, judged by their lengths, form a three-dimensional network, which would be layers without the Sb–S bonds of 2.95 Å or more.", "Formation energy: −0.345 eV per atom, from ferromagnetic bcc Fe (space group Im-3m), rhombohedral Sb (space group R-3m) and orthorhombic S₈ (space group Fddd).", "Magnetism: antiferromagnetic, with no net moment. Spins are opposed in all of the Fe–Fe pairs at 3.75 Å. The moments within atomic spheres, whose radii are about 0.4 of each atom's shortest bond and so grow with it, are Fe ±3.38, S3 ±0.04 μB.", "This is the lowest state found from 11 collinear starts. On the structure relaxed from parallel spins, rougher runs with fewer k-points give the states these energies in meV per Fe, by the share of Fe–Fe pairs that are opposed: this order (all at 3.75 Å, all at 6.32 Å and half at 6.58 Å), −27; all at 3.75 Å, half at 6.32 Å and half at 6.58 Å, −26; all at 3.75 Å, none at 6.32 Å and half at 6.58 Å, −24; none at 3.75 Å, all at 6.32 Å and all at 6.58 Å, −17.4; parallel, 0. With each relaxed and with the full k-points, this state lies 30 meV per Fe below parallel spins. The list leaves out further states, from −17.2 up.", "Band gap (r²SCAN): 0.64 eV, indirect. The least direct gap is 0.68 eV. That is in the zone of the magnetic cell, which is twice as large as the crystal's primitive cell and folds its bands."]}, "run_times": {"this_calculation": ["The learned potential PET-OMat, first guess at the structure, which DFT may not use (28 atoms): 8 s on 4 vCPUs (Intel Xeon).", "VASP, r²SCAN single point, 5 runs (28 atoms, light settings): from 22 min (12 k-points) to 53 min (12 k-points, spin-polarised) on 4 vCPUs, summing to 3.3 h.", "VASP, r²SCAN single point, 10 runs (spin-polarised): from 13 min (28 atoms, 16 k-points, light settings) to 52 min (56 atoms, 8 k-points, light settings) on 16 vCPUs, summing to 5.7 h.", "The learned potential PET-OMat, finite-difference Hessian to precondition DFT's relaxation, 4 runs: from 12 s (28 atoms) to 20 s (56 atoms) on 4 vCPUs, summing to 64 s.", "VASP, r²SCAN relaxation (28 atoms, 20 k-points, spin-polarised, 7 steps): 96 min on 16 vCPUs (AMD EPYC).", "VASP, r²SCAN relaxation, 3 runs (spin-polarised): from 37 min (28 atoms, 32 k-points, 3 steps) to 8.0 h (56 atoms, 12 k-points, 10 steps) on 32 vCPUs, summing to 11 h.", "VASP, r²SCAN single point with band energies (56 atoms, 24 k-points, bands at 82 k-points, spin-polarised): 7.3 h on 32 vCPUs (Intel Xeon).", "Together these used 728 vCPU-hours."]}}